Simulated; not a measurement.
{"formula": "MgMn5Se6", "space_group": "C2/m", "property": "phonon spectrum", "method": {"name": "harmonic phonons by finite displacements in r²SCAN", "program": "The DFT code for the forces and phonopy 4.13 for the interpolation, with our own scripts for the force constants and sums", "known_error": "In our tests of r²SCAN on magnetic insulators, mostly with a U, the highest optical frequency at Γ, without any longitudinal shift, was typically 1% from the measured one and at worst 35% (17 crystals), and the entropy, which lacks the spins' part, up to 22% too low (4)."}, "notes": ["The force constants are from frozen waves at 8 distinct wavevectors, on a superlattice that is at least 13 Å across.", "Its magnetic state has less symmetry than its space group, as has any distortion that comes with it, which can split modes, and where it makes two kinds of one named point, the softer is listed.", "The LO–TO splitting is from Born charges and ε∞ found by perturbation theory with PBEsol+U, on the crystal as relaxed in PBEsol+U, with a U of 3.9 eV on Mn, so the longitudinal modes and the highest frequency are less sure than the rest.", "The optical frequencies at Γ are without the shift of the longitudinal modes.", "The sums over the modes are given whether or not the crystal survives to each temperature, and leave out anharmonicity, thermal expansion and the spins' part.", "An instability between the calculated wavevectors could be missed, as could a weak one to a uniform strain.", "The Debye temperature is that of a Debye spectrum with the same mean frequency, and can lie far from the usual one, which rests on the sound waves.", "The dispersion's lines are in the reciprocal axes of the conventional cell, and run from Γ up to the wave that doubles the primitive cell. A point with * is interpolated, which is least sure for the lowest branches, and can make a real mode imaginary. At ζ = 0 the longitudinal modes have their shift for that direction. The moments make some equivalent directions unlike. Each line is only one of those, and its indices don't say which.", "Wavevectors q are in the reciprocal axes of the conventional cell. After ≡ comes the shortest equivalent one.", "The remaining notes are on the crystal's structure and ground state.", "r²SCAN can choose the wrong magnetic order, or give one to a crystal that really has none."], "caution": "The crystal's structure or ground state is in some doubt; see the notes after the results.", "structure": {"cell": {"a": 6.657, "b": 11.522, "c": 6.656, "beta": 109.42}, "sites": [["Mg", "2a", 0, 0, 0], ["Mn", "2d", 0, 0.5, 0.5], ["Mn", "4g", 0, 0.3337, 0], ["Mn", "4h", 0, 0.1671, 0.5], ["Se", "4i", 0.2509, 0, 0.7484], ["Se", "8j", 0.2496, 0.3327, 0.7501]], "relaxed_in": "r²SCAN", "starting_structure": "a calculated one from the Alexandria database"}, "values": {"has_imaginary_modes": false, "highest_frequency_cm-1": 259, "optical_frequencies_at_gamma_cm-1": [83, 85, 87, 92, 93, 96, 99, 100, 101, 106, 118, 119, 124, 126, 128, 129, 134, 141, 142, 145, 148, 156, 159, 162, 166, 171, 171, 171, 177, 179, 212, 218, 239], "highest_longitudinal_frequency_at_gamma_cm-1": 257, "frequencies_at_zone_boundary_cm-1": {"q = (1, 0, 0) ≡ (0, 1, 0)": [59, 64, 66, 68, 75, 75, 83, 90, 94, 99, 100, 101, 103, 117, 117, 120, 121, 124, 129, 129, 137, 141, 145, 148, 150, 162, 162, 167, 171, 177, 181, 184, 207, 212, 239, 246], "q = (1/2, 1/2, 1/2)": [60, 64, 67, 72, 77, 82, 82, 84, 94, 99, 100, 102, 106, 114, 115, 120, 120, 127, 130, 133, 139, 139, 148, 151, 152, 158, 158, 173, 174, 177, 177, 182, 193, 217, 229, 241], "q = (0, 0, 1/2)": [67, 67, 67, 69, 82, 86, 90, 94, 94, 98, 98, 103, 116, 121, 121, 126, 127, 132, 132, 133, 138, 142, 143, 144, 153, 159, 160, 164, 171, 172, 173, 175, 214, 215, 218, 259], "q = (1/2, 1/2, 0)": [67, 68, 77, 79, 80, 81, 82, 91, 99, 104, 107, 109, 118, 119, 119, 124, 124, 128, 130, 136, 139, 141, 148, 149, 150, 159, 161, 161, 170, 173, 177, 177, 202, 213, 217, 241], "q = (1, 0, 1/2) ≡ (0, 1, 1/2)": [71, 73, 74, 77, 80, 86, 88, 89, 89, 97, 99, 109, 121, 121, 122, 125, 126, 133, 137, 140, 141, 143, 144, 146, 150, 152, 160, 165, 169, 175, 176, 180, 184, 217, 221, 222]}, "dispersion_cm-1": {"(ζ, 0, 0)": {"ζ = 0": [0, 0, 0, 83, 85, 88, 92, 93, 96, 99, 101, 101, 106, 118, 121, 126, 128, 129, 131, 139, 142, 145, 145, 155, 159, 163, 166, 171, 171, 171, 177, 179, 191, 218, 234, 250], "ζ = 1/2*": [66, 70, 74, 75, 81, 86, 90, 91, 94, 95, 99, 105, 117, 121, 124, 125, 128, 130, 132, 138, 142, 143, 145, 147, 149, 156, 159, 166, 169, 171, 175, 177, 195, 216, 218, 244], "ζ = 1": [59, 64, 66, 68, 75, 75, 83, 90, 94, 99, 100, 101, 103, 117, 117, 120, 121, 124, 129, 129, 137, 141, 145, 148, 150, 162, 162, 167, 171, 177, 181, 184, 207, 212, 239, 246]}, "(0, ζ, 0)": {"ζ = 0": [0, 0, 0, 83, 85, 88, 92, 93, 96, 99, 101, 101, 106, 119, 120, 124, 128, 129, 129, 137, 141, 142, 145, 154, 159, 163, 166, 171, 171, 171, 177, 179, 198, 212, 239, 251], "ζ = 1/2*": [38, 41, 65, 74, 78, 81, 87, 89, 98, 98, 99, 103, 104, 111, 115, 118, 123, 126, 131, 132, 137, 137, 148, 151, 157, 163, 165, 171, 174, 178, 179, 184, 200, 222, 229, 249], "ζ = 1": [59, 64, 66, 68, 75, 75, 83, 90, 94, 99, 100, 101, 103, 117, 117, 120, 121, 124, 129, 129, 137, 141, 145, 148, 150, 162, 162, 167, 171, 177, 181, 184, 207, 212, 239, 246]}, "(0, 0, ζ)": {"ζ = 0": [0, 0, 0, 83, 85, 87, 92, 93, 96, 99, 101, 101, 106, 118, 120, 126, 128, 129, 130, 138, 142, 145, 147, 155, 158, 163, 166, 170, 171, 171, 175, 177, 212, 212, 218, 257], "ζ = 1/4*": [36, 37, 63, 81, 85, 88, 89, 90, 95, 96, 97, 97, 107, 120, 123, 124, 128, 130, 134, 137, 143, 143, 148, 151, 155, 160, 165, 167, 167, 170, 174, 176, 213, 216, 216, 258], "ζ = 1/2": [67, 67, 67, 69, 82, 86, 90, 94, 94, 98, 98, 103, 116, 121, 121, 126, 127, 132, 132, 133, 138, 142, 143, 144, 153, 159, 160, 164, 171, 172, 173, 175, 214, 215, 218, 259]}}, "density_of_states": {"bin_width_cm-1": 20, "percent_of_modes": [0, 0, 2, 10, 16, 13, 16, 15, 14, 5, 3, 5, 2]}, "mean_frequency_cm-1": 133, "mean_frequency_by_element_cm-1": {"Mg": 200, "Mn": 124, "Se": 129}, "debye_temperature_of_the_mean_frequency_K": 255, "widest_gap_cm-1": 0, "zero_point_energy_meV_per_atom": 24.7, "vibrational_free_energy_meV_per_atom": {"50 K": 24, "100 K": 19, "200 K": -3, "298 K": -38, "600 K": -187, "1000 K": -444}, "vibrational_entropy_J_per_K_mol_atoms": {"50 K": 4.3, "100 K": 14.1, "200 K": 28.7, "298 K": 38.1, "600 K": 55.2, "1000 K": 67.9}, "isochoric_heat_capacity_J_per_K_mol_atoms": {"50 K": 9.4, "100 K": 18.4, "200 K": 23.0, "298 K": 24.0, "600 K": 24.7, "1000 K": 24.9}, "isochoric_specific_heat_at_298_K_J_per_g_K": 0.373, "mean_on_site_force_constant_N_per_m": {"Mg": 61, "Mn": 55, "Se": 85}, "rms_displacement_along_one_axis_at_298_K_Å": {"Mg": 0.109, "Mn": 0.113, "Se": 0.092}, "rms_displacement_along_one_axis_at_0_K_Å": {"Mg": 0.062, "Mn": 0.053, "Se": 0.043}, "rms_displacement_by_axis_at_298_K_Å": {"Mg": {"a": 0.109, "b": 0.109, "c": 0.109}, "Mn": {"a": 0.112, "b": 0.115, "c": 0.113}, "Se": {"a": 0.092, "b": 0.091, "c": 0.092}}}, "ground_state": {"method": "r²SCAN", "program": "dft", "energy_above_hull_meV_per_atom": 39, "magnetic_order": "antiferromagnetic"}, "notes_on_the_results": {"notes": ["The zone's boundary is listed only where a wave doubles the cell. The softest mode there has 63% of its kinetic energy on Mn and 36% on Se. Mn moves furthest.", "The spectrum has no gap wider than 6 cm⁻¹.", "The forces are those of its calculated antiferromagnetic order at 0 K.", "The remaining notes are on the crystal's structure and ground state.", "In its magnetic order, a distortion shifts atoms by up to 0.02 Å, which is averaged out in the structure that is given.", "Without a U, the gap in r²SCAN of a compound with moments on an open d shell can be several times too narrow."]}, "run_times": {"this_property": ["r²SCAN single point, 178 runs (spin-polarised): from 48 s (24 atoms, 72 k-points) to 9.4 min (48 atoms, 36 k-points) on 16 vCPUs, summing to 7.6 h.", "PBEsol+U single point (24 atoms, 18 k-points, spin-polarised): 27 s on 4 vCPUs (AMD EPYC).", "PBEsol+U single point (24 atoms, 90 k-points, spin-polarised): 21 s on 16 vCPUs (AMD EPYC).", "PBEsol+U relaxation (24 atoms, 18 k-points, spin-polarised, 4 steps): 11 s on 16 vCPUs (AMD EPYC).", "PBEsol+U single point with band energies, 4 runs (24 atoms, 90 k-points, spin-polarised): from 28 s (bands at 15 k-points) to 58 s (bands at 81 k-points) on 16 vCPUs (AMD EPYC), summing to 2.9 min.", "PBEsol+U DFPT permittivity and Born charges with their ground state (24 atoms, 32 k-points, further k-points of its own for the field's response, spin-polarised): 4.9 min on 16 vCPUs (AMD EPYC).", "phonopy, phonon spectrum and thermal properties from given force constants (12 atoms): 16 s on 4 vCPUs (Intel Xeon).", "phonopy, phonon density of states from given force constants (12 atoms): 5 s on 4 vCPUs (Intel Xeon).", "phonopy, phonon dispersion from given force constants (12 atoms): 2 s on 4 vCPUs (Intel Xeon).", "Together these used 124 vCPU-hours."]}}